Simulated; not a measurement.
{"formula": "BaPd2Si", "space_group": "R-3m", "property": "electric field gradients and quadrupole couplings", "method": {"name": "r²SCAN", "program": "our DFT code", "known_error": "In our tests on 74 crystals, 83 quadrupole couplings of various elements lay typically 10% from the measured ones, and within 25% four times in five, though small ones can be far off."}, "notes": ["The gradients are for atoms at rest. Vzz is the tensor's principal value of largest size. A coupling is the size of eQVzz/h, for the isotope's tabulated quadrupole moment Q (Stone, IAEA, INDC(NDS)-0833, 2021).", "The gradient at Pd is what is left of large parts that cancel. In our repeats of gradients over 0.3 × 10²¹ V/m² that passed our other checks, our DFT code's and VASP's sizes differed by over a quarter at 3 of 36 sites of Pd and 12 of 55 of Pt."], "caution": "Some of these results are doubtful; see the notes after them.", "structure": {"cell": {"a": 4.286, "c": 17.09}, "sites": [["Ba", "3a", 0, 0, 0], ["Pd", "6c", 0, 0, 0.1973], ["Si", "3b", 0, 0, 0.5]], "relaxed_in": "r²SCAN", "starting_structure": "a calculated one from the Alexandria database"}, "values": {"sites": {"Ba": {"Vzz_1e21_V_per_m2": -19.4, "asymmetry": 0.0, "Vzz_axis": "along c (towards a neighbouring Pd)", "isotope": "137Ba", "quadrupole_coupling_size_MHz": 111, "highest_NQR_line_MHz": 55.5}, "Pd": {"Vzz_1e21_V_per_m2": 9.09, "asymmetry": 0.0, "isotope": "105Pd", "quadrupole_coupling_size_MHz": 145, "highest_NQR_line_MHz": 43.5}, "Si": {"Vzz_1e21_V_per_m2": 3.01, "asymmetry": 0.0}}}, "ground_state": {"method": "r²SCAN", "program": "our DFT code", "energy_above_hull_meV_per_atom": 42, "magnetic_order": "none"}, "notes_on_the_results": {"notes": ["At Pd and Si, a coarser mesh of k-points may change the gradient by up to a quarter, or by 0.04 × 10²¹ V/m² where it is small.", "The remaining notes are on the crystal's structure and ground state.", "Another structure of this formula, one from OQMD in space group Pnma, lies 38 meV per atom below the crystal."]}, "run_times": {"this_property": ["Our DFT code, r²SCAN single point with electric field gradients, 2 runs (4 atoms): 10 s (5,324 k-points) and 25 s (12,544 k-points) on 16 vCPUs (Intel Xeon)."]}}